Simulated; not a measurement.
{"formula": "CaMg4Au", "space_group": "Pmma", "property": "surface energy and work function", "of": {"face": "(1 0 1)", "terminations": ["Ca, with Mg at 0.29 Å beneath it as cut", "Mg, with Ca at 0.88 Å beneath it as cut"]}, "method": {"name": "r²SCAN on a slab", "program": "dft", "known_error": "In our r²SCAN tests, work functions were 0.2 eV too low on average and up to 0.7 (37 faces of 16 crystals), and five elements' mean surface energies within 21% of measurement; compounds' are untested."}, "notes": ["The surface stress is rough: in our test on one face of a metal, it went from 0.8 to 1.9 N/m with the mesh and the thickness.", "The cut breaks 22.0 Ca–Mg (3.45 to 3.78 Å), 14.0 Mg–Mg (3.10 to 3.38 Å) and 2.0 Mg–Au (2.69 Å) bonds per nm², for the two new faces together.", "The slab's two sides differ, so its energy and stress are their means, and any pair of numbers is in the order of the terminations.", "The slab is bare and stoichiometric. A learned potential (PET-OMat) chose its cut and starting positions, from which r²SCAN relaxed it, with its middle held. A reconstruction may have been missed, and no other thickness was tried.", "The values leave out spin–orbit coupling."], "structure": {"cell": {"a": 8.827, "b": 4.288, "c": 7.635}, "sites": [["Ca", "2e", 0.25, 0, 0.4021], ["Mg", "2a", 0, 0, 0], ["Mg", "2f", 0.25, 0.5, 0.0477], ["Mg", "4j", 0.0636, 0.5, 0.6984], ["Au", "2e", 0.25, 0, 0.7986]], "relaxed_in": "r²SCAN", "starting_structure": "a calculated one from the Alexandria database", "slab": {"atoms": 24, "thickness_A": 11.5, "surface_cell": {"a": 4.29, "b": 11.67, "gamma": 90.0}}}, "values": {"mean_surface_energy_J_per_m2": 0.78, "work_function_eV": [3.05, 3.24], "mean_tensile_surface_stress_averaged_over_directions_N_per_m": 0.3, "outer_atoms_move_out_from_slab_middle_A": [{"Ca": -0.26}, {"Mg": -0.06}]}, "ground_state": {"method": "r²SCAN", "program": "dft", "energy_above_hull_meV_per_atom": 14, "magnetic_order": "none"}, "notes_on_the_results": {"notes": ["Another cut of this face gives 0.78 J/m²."]}, "run_times": {"this_property": ["The learned potential PET-OMat, first guess at the structure, which DFT may not use (12 atoms): 8 s on 4 vCPUs (AMD EPYC).", "The learned potential PET-OMat, screening and relaxations of candidate slabs, 3 runs (at most 112 atoms): from 44 s (1 face) to 4.6 min (13 faces) on 16 vCPUs, summing to 6.1 min.", "r²SCAN relaxation in a fixed cell, 6 runs (cell with vacuum, 4 steps): from 22 s (24 atoms, 45 k-points) to 79 s (48 atoms, 18 k-points) on 16 vCPUs, summing to 3.7 min.", "r²SCAN single point, 11 runs: from 12 s (12 atoms, 819 k-points) to 73 s (48 atoms, 52 k-points, cell with vacuum) on 16 vCPUs, summing to 6.3 min.", "Together these used 4.3 vCPU-hours.", "These runs were for 6 cuts of its faces together."]}}